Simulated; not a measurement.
{"formula": "C15H17NO4", "space_group": "P-1", "property": "effective masses", "method": {"name": "r²SCAN+rVV10 without spin–orbit coupling or phonons, as the bare bands' conductivity masses, averaged over each edge's carriers at 300 K", "program": "The DFT code and BoltzTraP2 26.3.1"}, "notes": ["A carrier's mass is the harmonic mean over directions.", "The distance to the next band is the least at one k-point, among the states within 0.1 eV of the edge.", "Values are capped at 50 mₑ. A heavier mass is only rough, and the interpolation's noise can make it far too light.", "Coordinates of k are in the reciprocal axes of the conventional cell.", "The remaining notes are on the crystal's structure and ground state.", "In a crystal of molecules, the gap in r²SCAN+rVV10 was typically 35 to 45% narrower than by G₀W₀ in our tests."], "caution": "Some of these results are doubtful; see the notes after them.", "values": {"electron_mass_mₑ": 6.7, "electron_masses_by_direction_mₑ": {"at 2° from a": 2.8, "at 2° from the normal to the ab plane": 15, "at 2° from the normal to the ac plane": "over 50"}, "electron_density_of_states_mass_mₑ": 7.9, "effective_density_of_conduction_states_at_300_K_per_cm3": 5.6e+20, "conduction_bottom_at": "zone-boundary point k = (0.5, 0, 0.5)", "distance_to_the_next_conduction_band_eV": 0.01, "hole_mass_mₑ": 11, "hole_masses_by_direction_mₑ": {"along a": 3.9, "normal to the ab plane": "over 50", "at 2° from the normal to the ac plane": "over 50"}, "hole_density_of_states_mass_mₑ": 11, "effective_density_of_valence_states_at_300_K_per_cm3": 8.6e+20, "valence_top_at": "zone-boundary point k = (0, 0, 0.5)", "distance_to_the_next_valence_band_eV": 0.32}, "structure": {"cell": {"a": 8.094, "b": 8.578, "c": 10.367, "alpha": 85.43, "beta": 77.3, "gamma": 63.96}, "sites": [["C", "2i", 0.0235, 0.0125, 0.2156], ["C", "2i", 0.0307, 0.894, 0.666], ["C", "2i", 0.0494, 0.4542, 0.7644], ["C", "2i", 0.1072, 0.0239, 0.8271], ["C", "2i", 0.1066, 0.1452, 0.3852], ["C", "2i", 0.1502, 0.522, 0.2285], ["C", "2i", 0.2143, 0.8358, 0.593], ["C", "2i", 0.2619, 0.459, 0.0911], ["C", "2i", 0.2758, 0.5729, 0.9902], ["C", "2i", 0.288, 0.9727, 0.7522], ["C", "2i", 0.3434, 0.8771, 0.6346], ["C", "2i", 0.3504, 0.2819, 0.0608], ["C", "2i", 0.3734, 0.5129, 0.863], ["C", "2i", 0.45, 0.2193, 0.934], ["C", "2i", 0.4591, 0.3355, 0.8338], ["H", "2i", 0.0481, 0.5717, 0.7989], ["H", "2i", 0.0691, 0.0937, 0.9198], ["H", "2i", 0.1198, 0.3489, 0.8276], ["H", "2i", 0.1247, 0.5298, 0.5749], ["H", "2i", 0.1439, 0.329, 0.5761], ["H", "2i", 0.1654, 0.9699, 0.1581], ["H", "2i", 0.1487, 0.6443, 0.2531], ["H", "2i", 0.2135, 0.4266, 0.3009], ["H", "2i", 0.2139, 0.7111, 0.0113], ["H", "2i", 0.2559, 0.7618, 0.5022], ["H", "2i", 0.3073, 0.3657, 0.6269], ["H", "2i", 0.3412, 0.192, 0.1388], ["H", "2i", 0.3881, 1.0038, 0.7852], ["H", "2i", 0.3845, 0.6023, 0.7853], ["H", "2i", 0.3892, 0.845, 0.3033], ["H", "2i", 0.4082, 0.1304, 0.4021], ["H", "2i", 0.4804, 0.9188, 0.088], ["O", "2i", 0.0421, 0.2646, 0.4714], ["O", "2i", 0.2811, 0.0588, 0.339], ["O", "2i", 0.4568, 0.7164, 0.2941], ["O", "2i", 0.481, 0.1785, 0.4389], ["N", "2i", 0.1663, 0.4154, 0.6275]], "relaxed_in": "r²SCAN+rVV10", "starting_structure": "a measured one from the Crystallography Open Database"}, "ground_state": {"method": "r²SCAN+rVV10", "program": "dft", "energy_above_hull_meV_per_atom": 139, "magnetic_order": "none"}, "notes_on_the_results": {"notes": ["Electrons, whose edge lies at the zone-boundary point k = (0.5, 0, 0.5): 2.76 mₑ at 2° from a, 14.9 at 2° from the normal to the ab plane and 52 at 2° from the normal to the ac plane, with a harmonic mean of 6.67. Their density-of-states mass, with all bands and valleys, is 7.93 mₑ. At the edge's own wavevector, the next band lies 0.09 eV higher. Among the states within 0.1 eV of the edge, that vertical distance falls to about 0.01 eV.", "Holes, whose edge lies at the zone-boundary point k = (0, 0, 0.5): 3.94 mₑ along a, 130 normal to the ab plane and 1400 at 2° from the normal to the ac plane, with a harmonic mean of 11.4. Their density-of-states mass, with all bands and valleys, is 10.6 mₑ. At the edge's own wavevector, the next band lies 0.43 eV lower. Among the states within 0.1 eV of the edge, that vertical distance falls to about 0.32 eV.", "HSE06 puts the valence top at zone-boundary point k = (0, 0.5, −0.5), so the holes' masses may differ from these."], "on_the_method": {"known_error": "We have no test on crystals of molecules or on bands as narrow as its electrons' and holes', whose masses depend strongly on the functional, and whose real carriers often hop as small polarons."}}, "run_times": {"this_property": ["r²SCAN+rVV10 single point with band energies, 5 runs (74 atoms, 18 k-points): from 16 s (bands at 1 k-point) to 2.2 min (bands at 320 k-points) on 16 vCPUs (Intel Xeon), summing to 6.2 min.", "BoltzTraP2, band interpolation and Boltzmann transport (74 atoms, 5 bands, 308 irreducible k-points): 3 s on 4 vCPUs (AMD EPYC).", "Together these used 1.7 vCPU-hours."]}}